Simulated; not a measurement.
{"formula": "Sc2Zn17", "space_group": "R-3m", "property": "electric field gradients and quadrupole couplings", "method": {"name": "r²SCAN", "program": "dft", "known_error": "In our tests on 74 crystals, 83 quadrupole couplings of various elements lay typically 10% from the measured ones, and within 25% four times in five, though small ones can be far off."}, "notes": ["The gradients are for atoms at rest. Vzz is the tensor's principal value of largest size. A coupling is the size of eQVzz/h, for the isotope's tabulated quadrupole moment Q (Stone, IAEA, INDC(NDS)-0833, 2021). A site's number counts its element's sites in the structure's order."], "caution": "Some of these results are doubtful; see the notes after them.", "values": {"sites": {"Sc": {"Vzz_1e21_V_per_m2": 0.13, "asymmetry": 0.0, "Vzz_axis": "along c (towards a neighbouring Zn)", "isotope": "45Sc", "quadrupole_coupling_size_MHz": 0.678, "highest_NQR_line_MHz": 0.145}, "Zn1": {"Vzz_1e21_V_per_m2": -2.67, "asymmetry": 0.0, "isotope": "67Zn", "quadrupole_coupling_size_MHz": 7.88, "highest_NQR_line_MHz": 2.36}, "Zn2": {"Vzz_1e21_V_per_m2": -0.82, "asymmetry": 0.51, "isotope": "67Zn", "quadrupole_coupling_size_MHz": 2.41, "highest_NQR_line_MHz": 0.69}, "Zn3": {"Vzz_1e21_V_per_m2": -2.93, "asymmetry": 0.94, "isotope": "67Zn", "quadrupole_coupling_size_MHz": 8.64, "highest_NQR_line_MHz": 2.31}, "Zn4": {"Vzz_1e21_V_per_m2": -1.59, "asymmetry": 0.96, "isotope": "67Zn", "quadrupole_coupling_size_MHz": 4.68, "highest_NQR_line_MHz": 1.25}}}, "structure": {"cell": {"a": 8.725, "c": 12.877}, "sites": [["Sc", "6c", 0, 0, 0.332], ["Zn", "6c", 0, 0, 0.1007], ["Zn", "9d", 0.5, 0, 0.5], ["Zn", "18f", 0.302, 0, 0], ["Zn", "18h", 0.1615, 0.8385, 0.4855]], "relaxed_in": "r²SCAN", "starting_structure": "a calculated one from the Alexandria database"}, "ground_state": {"method": "r²SCAN", "program": "dft", "energy_above_hull_meV_per_atom": 0, "magnetic_order": "none"}, "notes_on_the_results": {"notes": ["At Sc, a coarser mesh of k-points changes the gradient by 6%.", "At Zn1, Zn2, Zn3 and Zn4, a coarser mesh of k-points may change the gradient by up to a quarter, or by 0.04 × 10²¹ V/m² where it is small.", "Where the asymmetry is near 1, Vzz's sign and axis say little."]}, "run_times": {"this_property": ["r²SCAN single point with electric field gradients, 2 runs (19 atoms): 16 s (400 k-points) and 25 s (704 k-points) on 16 vCPUs (AMD EPYC)."]}}